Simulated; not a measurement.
{"step": "HCOOH* + F* → HCOO* + HF*", "face": "Ir(211)", "about": "Part of a network of reactions for the thermal atomic layer deposition of Ir on itself. The slab was cut from the crystal at rev-vdW-DF2's lattice (a = 3.859 Å), and is 8.5 Å thick, with its lowest 50% of atoms held. It has (111) terraces three atoms wide, between (100) steps. In rev-vdW-DF2's tests of this slab with Cl, CO and an adatom, a finer k-mesh than the energies' moved an energy of adsorption by up to 0.008 eV (0.4%), a wider cell (where the site was the same) by 0.009 eV (0.5%), and more held layers by 0.02 eV (1.2%), where the percentages are of those energies' mean size.", "method": "Plane-wave PAW DFT in our DFT code. rev-vdW-DF2 made the structures and vibrations, from starts that learned potentials proposed, and r²SCAN+rVV10, optB88-vdW and RPBE are single points on those structures. optB88-vdW is close kin to rev-vdW-DF2, so their agreement shows little, and RPBE has no dispersion, so it binds large fragments too weakly. A star marks what is adsorbed. Each fragment is alone in its cell on a clean face, where a film that grows is crowded and rough. Energies are electronic, with no zero-point energy unless they say so. The slab is Ir72, with its lowest 36 atoms held, in a cell of 1.09 nm² by 25 Å, with a dipole correction. Its k-mesh is 2×2 shifted for structures and 3×3 shifted for energies, which are extrapolated from a Gaussian smearing of 0.2 eV. Each energy had a search for lower electronic states. rev-vdW-DF2's also tested for a magnet, and the other methods have spin only where it found one. Wavenumbers are with the slab held still, so by the reduced mass the stretch of a bond to one of its atoms is too low, by up to about half where that atom is much the lighter. Reactants and products are each at their lowest found, and apart, from runs that aren't among those timed here. Atoms count as bonded within 1.22 times the sum of their covalent radii plus 0.1 Å, and hollows of different stacking aren't told apart.", "search": "The learned potential PET-MAD began 18 scans and 40 guesses with the bonds half made, and refined the lowest, which it also tried at 24 other places. Another learned potential climbed from 32 copies of the lowest tops. DFT tried 2 of the lowest paths, and a lower one may exist. Moves between sites and conformers are taken to be faster than the step. One calculator jumped between all these structures, which is the likely cause of any warning on its trajectory's energy.", "known_errors": ["Against 15 barriers of small molecules on Ru, Rh, Ir and NiAl, derived from measurements (three are those of functionals that match molecular beams, one of them RPBE), the mean absolute error was 0.41 eV (46% of the mean size) in rev-vdW-DF2, 0.50 (55%) in r²SCAN+rVV10, 0.35 (39%) in optB88-vdW and 0.16 (18%) in RPBE. On average rev-vdW-DF2 put the 7 from the gas 0.56 eV (77%) too low, the 5 splittings on the surface 0.29 eV (31%) too low and the 3 recombinations 0.28 eV (22%) too high. In rev-vdW-DF2, 29 differences between them of over 0.2 eV (0.87 on average) were 58% off, and 86% had the right sign. So rev-vdW-DF2 missed our pass mark (0.2 eV and 25%, with differences under 50% off and 85% right in sign). RPBE met it. Trends between faces are barely tested. No measured case had a halogen, a precursor or a large ligand, or was on Mo or a silicide.", "A random 162 steps were searched again on PET-MAD alone, about three times as hard and from another seed. In rev-vdW-DF2 its top was over 0.1 eV lower (about 14% of a typical barrier) in 24, and that much higher in 11. Only 10 of the lower ones were converged saddles that lead to the products, and those were at most 0.5 eV lower.", "As a test of the program alone, VASP made r²SCAN+rVV10 single points on the same structures for 1099 steps of smaller fragments without spin. Its barriers differed from our DFT code's by a mean 0.004 eV (0.6% of their mean size), and by at most 0.03."], "outcome": "The top is a saddle that was converged on DFT's forces, with a negative curvature along its mode. DFT relaxations from its two sides gave the structures before and after it. Those could stop at 0.05 eV/Å, so either may be a shelf and no true minimum. The saddle's mode hardly changes the reacting O–H or H–F distance, so it's mainly another motion, such as a turn, a slide or an approach to the slab.", "top_above_the_reactants_eV": {"rev-vdW-DF2": 0.03, "r²SCAN+rVV10": 0.02, "optB88-vdW": 0.06, "RPBE": 0.12, "range": "0.10 eV, of values near zero (0.04 eV without RPBE)"}, "reaction_energy_eV": {"rev-vdW-DF2": -0.35, "r²SCAN+rVV10": -0.31, "optB88-vdW": -0.33, "RPBE": -0.4, "range": "0.09 eV, 26% of their mean size (0.04 eV without RPBE)", "signs": "agree"}, "rates": {"about": "By transition-state theory, at kT/h over the highest in free energy of the top and the two sides, with no tunnelling, diffusion or count of equivalent paths. Where two fragments meet, a constant is per site, and is to be multiplied by both coverages. The adsorbate's atoms vibrate harmonically on a rigid slab, with imaginary modes and those under 50 cm⁻¹ raised to that, which understates the entropy of what is loosely bound.", "°C": [200, 300, 400], "forward": {"rev-vdW-DF2_zero_point_change_to_the_top_eV": -0.05, "rev-vdW-DF2_prefactor_over_the_top_at_300_°C_per_s": "1.3e+12", "log10_rate_constant_per_s": {"rev-vdW-DF2": [12.3, 12.3, 12.2], "r²SCAN+rVV10": [12.4, 12.4, 12.3], "optB88-vdW": [12.0, 12.1, 12.1], "RPBE": [11.3, 11.4, 11.6], "range": [1.1, 1.0, 0.7], "range_without_RPBE": [0.4, 0.3, 0.2]}}, "backward": {"rev-vdW-DF2_zero_point_change_to_the_top_eV": -0.01, "rev-vdW-DF2_prefactor_over_the_top_at_300_°C_per_s": "3.3e+11", "log10_rate_constant_per_s": {"rev-vdW-DF2": [7.6, 8.2, 8.7], "r²SCAN+rVV10": [8.1, 8.7, 9.0], "optB88-vdW": [7.5, 8.2, 8.6], "RPBE": [6.1, 7.0, 7.6], "range": [2.0, 1.7, 1.4], "range_without_RPBE": [0.6, 0.5, 0.4]}}}, "in_rev-vdW-DF2": {"apart": {"HCOOH*": "O to 1 Ir", "F*": "F to 2 Ir", "HF*": "no bond to the slab", "HCOO*": "O to 1 Ir (×2)"}, "along_the_path": {"before": {"eV_against_the_top_on_the_structures_mesh": -0.18, "parting_O4–H5_Å": 1.04, "forming_H5–F6_Å": 1.49, "bonded": "O to 1 Ir (×2); C to 1 Ir; F to 1 Ir"}, "top": {"eV_against_the_top_on_the_structures_mesh": 0.0, "parting_O4–H5_Å": 1.47, "forming_H5–F6_Å": 1.01, "bonded": "O to 1 Ir (×2); F to 1 Ir"}, "after": {"eV_against_the_top_on_the_structures_mesh": -0.6, "parting_O4–H5_Å": 1.58, "forming_H5–F6_Å": 0.98, "bonded": "O to 1 Ir (×2)"}}, "at_the_top": {"bonds_to_the_slab_Å": {"O1–Ir(s)": [2.1], "O4–Ir(s)": [2.15], "F6–Ir(s)": [2.3]}, "own_bonds_Å": {"O1–C2": 1.27, "C2–H3": 1.1, "C2–O4": 1.31, "H5–F6": 1.01}, "bader_charge_e": -0.61, "bader_charges_e": {"O1": -1.07, "C2": 1.45, "H3": 0.1, "O4": -1.09, "H5": 0.7, "F6": -0.7}, "work_function_eV": {"clean": 5.53, "with_it": 5.32}, "d_band_centre_of_the_bonded_atoms_when_clean_eV": -1.9, "largest_move_of_a_slab_atom_Å": 0.06, "wavenumbers_cm-1": "246i 58 79 127 135 195 307 340 361 682 884 986 1109 1173 1301 1377 2392 2962", "structure_Å": "O1 0.00 0.00 2.00; C2 -0.86 0.92 2.21; H3 -0.50 1.88 2.61; O4 -2.16 0.73 2.13; H5 -3.13 1.81 2.35; F6 -3.85 2.52 2.28; Ir(s) -0.02 -0.79 0.06; Ir(s) -2.13 0.96 -0.01; Ir(s) -4.27 2.70 0.03"}}, "notes_on_the_results": {"doubts": ["The minimum just after the top lies 0.22 eV below the products apart, so the way back from there is that much higher.", "The minimum just before the top, with the reactants side by side, lies 0.16 eV below them apart, so the barrier from there is that much higher."]}, "run_times": ["a search for a fragment's poses with the learned potential PET-MAD (77 atoms): 428 s on 16 vCPUs (AMD EPYC).", "a search for a step's saddles with the learned potential PET-MAD (78 atoms): 1,962 s on 16 vCPUs (Intel Xeon).", "rev-vdW-DF2 search for a saddle and its ends in our DFT code, with the learned potential PET-MAD choosing the steps, 2 runs (78 atoms): 162 to 597 s each on 16 vCPUs (AMD EPYC).", "rev-vdW-DF2 relaxation of a slab in our DFT code (72 atoms): 37 s on 16 vCPUs (AMD EPYC).", "rev-vdW-DF2 single point on a slab in our DFT code, with a search for lower electronic states, 3 runs (72 to 78 atoms): 23 to 500 s each on 16 vCPUs (AMD EPYC, Intel Xeon).", "r²SCAN+rVV10 single point on a slab in our DFT code, with a search for lower electronic states, 2 runs (72 to 78 atoms): 120 to 398 s each on 16 vCPUs (AMD EPYC, Intel Xeon).", "optB88-vdW single point on a slab in our DFT code, with a search for lower electronic states, 2 runs (72 to 78 atoms): 48 to 123 s each on 16 vCPUs (AMD EPYC, Intel Xeon).", "RPBE single point on a slab in our DFT code, with a search for lower electronic states, 2 runs (72 to 78 atoms): 37 to 62 s each on 16 vCPUs (AMD EPYC).", "searches for saddles and their ends with a learned potential, and not DFT (78 atoms): 28 s on one shared H100.", "rev-vdW-DF2 force constants of an adsorbate by finite differences in our DFT code (78 atoms): 1,264 s on 16 vCPUs (Intel Xeon)."]}